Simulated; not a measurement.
{"formula": "Ca2CuAu4Ga3", "space_group": "P-4m2", "property": "relaxed structure and formation energy", "method": {"name": "r²SCAN", "program": "our DFT code", "known_error": "On alloys and other crystals with few anions or none in our tests, it missed measured formation enthalpies by 0.05 eV per atom and volumes by 1.5% on average. Its competing phases and elements may have used any of our builds. Put on one zero, their energies agreed within 0.13 meV per atom in nine of ten, but about one magnetic run in fifty ended in another state."}, "notes": ["A learned potential took the relaxation's first steps, and DFT finished it. No distortion of lower symmetry was looked for, except any that an order of spins or orbitals brings, so the crystal may be unstable against one.", "The values with spin–orbit coupling rest on a further run, with no atom moved. All the others leave it out. In our tests on six compounds, our DFT code and VASP differed by 0.01 eV per atom on average in the coupling's effect on the formation energy.", "The hull is built from a list of measured and predicted phases of these elements, in the same method. Most of those were relaxed by a learned potential and then loosely by DFT, which in a few left the potential's cell as it was.", "In our tests the cohesive energies of 22 transition metals missed by 0.4 eV per atom on average, and a compound carries its elements' errors in proportion.", "The states at the Fermi level are averaged over about 0.1 eV.", "A label such as Au1 counts that element's sites, in the structure's order.", "The formation energy is relative to fcc Ca, fcc Cu, fcc Au and α-Ga.", "Our list of phases has no other structure of this formula, so none was compared."], "structure": {"cell": {"a": 4.371, "c": 10.462}, "sites": [["Ca", "2g", 0, 0.5, 0.2464], ["Cu", "1a", 0, 0, 0], ["Au", "1c", 0.5, 0.5, 0.5], ["Au", "1d", 0, 0, 0.5], ["Au", "2g", 0, 0.5, 0.8696], ["Ga", "1b", 0.5, 0.5, 0], ["Ga", "2g", 0, 0.5, 0.6316]], "relaxed_in": "r²SCAN", "before_relaxation": {"source": "a calculated one from the Alexandria database", "space_group": "P-4m2", "cell": {"a": 4.311, "c": 11.105}, "sites": [["Ca", "2g", 0, 0.5, 0.2446], ["Cu", "1a", 0, 0, 0], ["Au", "1c", 0.5, 0.5, 0.5], ["Au", "1d", 0, 0, 0.5], ["Au", "2g", 0, 0.5, 0.8632], ["Ga", "1b", 0.5, 0.5, 0], ["Ga", "2g", 0, 0.5, 0.6354]]}}, "values": {"formation_energy_eV_per_atom": -0.54, "energy_above_hull_meV_per_atom": 39, "cohesive_energy_eV_per_atom": 3.57, "band_gap_eV": 0.0, "states_at_fermi_level_per_eV_per_atom": 0.41, "unenhanced_sommerfeld_coefficient_mJ_per_K2_per_mol_of_atoms": 0.98, "density_g_per_cm3": 9.48, "volume_Å3_per_atom": 19.99, "magnetic_order": "none", "formation_energy_with_spin_orbit_eV_per_atom": -0.558, "band_gap_with_spin_orbit_eV": 0.0, "states_at_fermi_level_with_spin_orbit_per_eV_per_atom": 0.41, "dimensions_of_bonding": 3, "is_polar": false, "nearest_neighbours_Å": {"Au–Ga": 2.49, "Cu–Au": 2.58, "Ca–Au": 3.32}, "neighbours": {"Ca": "8 Au (4 at 3.32 and 4 at 3.44 Å), 6 Ga (4 at 3.34 and 2 at 3.38 Å) and 2 Cu at 3.38 Å", "Cu": "4 Au at 2.58 Å, 4 Ga at 3.09 Å and 4 Ca at 3.38 Å [distorted cuboctahedron]", "Au1 and Au2": "4 Ga at 2.58 Å, 4 Au at 3.09 Å and 4 Ca at 3.44 Å [distorted cuboctahedron]", "Au3": "3 Ga (1 at 2.49 and 2 at 2.58 Å), 2 Cu at 2.58 Å and 4 Ca at 3.32 Å", "Ga1": "4 Au at 2.58 Å, 4 Cu at 3.09 Å and 4 Ca at 3.38 Å [distorted cuboctahedron]", "Ga2": "5 Au (1 at 2.49 and 4 at 2.58 Å) and 4 Ca at 3.34 Å"}, "lowest_mixture_of_other_formulas": [{"formula": "CaAu2Ga", "space_group": "Pnma", "share_of_atoms": 0.533, "formation_energy_eV_per_atom": -0.683, "structure_is_from": "OQMD"}, {"formula": "CaAu2Ga2", "space_group": "P4/nmm", "share_of_atoms": 0.333, "formation_energy_eV_per_atom": -0.605, "structure_is_by_analogy": true}, {"formula": "Cu3Ga", "space_group": "P6_3/mmc", "share_of_atoms": 0.133, "formation_energy_eV_per_atom": -0.105, "structure_is_from": "the Materials Project"}], "energy_above_that_mixture_meV_per_atom": 39}, "notes_on_the_results": {"notes": ["No lower state came from starting with parallel spins."]}, "run_times": {"relaxation_and_ground_state": ["The learned potential PET-MAD, first guess at the structure, which DFT may not use (10 atoms): 13 s on 4 vCPUs (AMD EPYC).", "Our DFT code, r²SCAN single point, 5 runs (10 atoms): from 17 s (192 k-points, light settings) to 34 s (432 k-points) on 4 vCPUs (AMD EPYC), summing to 1.9 min.", "Our DFT code, r²SCAN relaxation (10 atoms, 196 k-points, 5 steps): 13 s on 16 vCPUs (AMD EPYC).", "Our DFT code, r²SCAN single point with band energies (10 atoms, 256 k-points, bands at 115 k-points): 17 s on 16 vCPUs (AMD EPYC).", "Our DFT code, r²SCAN single point with density of states (10 atoms, 147 k-points, 1,176-point k-mesh for the density of states): 15 s on 16 vCPUs (AMD EPYC).", "Our DFT code, r²SCAN+SOC single point with density of states (10 atoms, 147 k-points, 1,176-point k-mesh for the density of states): 53 s on 16 vCPUs (AMD EPYC).", "Together these used 35 vCPU-minutes."]}}